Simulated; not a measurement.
{"formula": "Fe7Sb10O18Cl8", "space_group": "P-1", "property": "orbital make-up of the electronic states", "method": {"name": "r²SCAN+U+rVV10 (U = 2.5 eV on Fe), with Löwdin's projections of the states", "program": "our DFT code", "known_error": "In our tests on eleven compounds of Cr to Ni, VASP's U, which acts on other orbitals than our DFT code's, gave the d states 1 to 9 points more of the valence edge, in one made the lowest empty state another band's, and moved the d states' centre up by up to 0.4 eV and the anion's p down by up to 0.6 in the five where those were compared, while another choice of orbitals often changes a share by 10 to 60% of itself."}, "notes": ["Our DFT code projects the states on free atoms' orbitals, made orthogonal by Löwdin's method, and our own script averages over energy, so counts and shares are approximate.", "A shell's centre is the mean energy of the middle 80% of its filled states, over all its element's atoms, and its marks are the means around their 10% and 90% points. Its count includes its share of the bonds, so a formally empty shell has one too.", "What a shell has below the lowest energy that is counted, as in the 2s bands of N, O and F, is left out, so its count can be short.", "Energies are from the valence-band top, and states are counted down to −12 eV, or −17 for Sb 5s. A shell may have gaps between its marks, so its centre is a mean and needn't be a level. Weight in a distant band can pull a mark far out, and the centre too.", "The U lowers the filled states of the shell that it acts on and raises the empty ones, so these figures depend on its size.", "The shares of the highest filled and the lowest empty state are means over any states that are degenerate with them. Those within 0.3 eV can differ, since a flatter band nearby can outweigh that state.", "The rest of the states lies in shells that aren't named, such as most elements' outer s, or in no orbital, as between the atoms. Most metals' empty p shells aren't projected on, so their neighbours' counts and shares take in part of that weight.", "These states are calculated without spin–orbit coupling, which would split Sb 5p.", "The remaining notes are on the crystal's structure and ground state.", "In our tests on oxides, the gap in r²SCAN with a U missed measured ones by 0.5 eV on average, and was about as often too wide as too narrow.", "r²SCAN+U+rVV10 can choose the wrong magnetic order, or give one to a crystal that really has none."], "caution": "The crystal's structure or ground state is in some doubt; see the notes after the results.", "structure": {"cell": {"a": 9.662, "b": 9.853, "c": 9.884, "alpha": 72.37, "beta": 63.73, "gamma": 65.47}, "sites": [["Fe", "1a", 0, 0, 0], ["Fe", "2i", 0.0179, 0.863, 0.6426], ["Fe", "2i", 0.3384, 0.5871, 0.4691], ["Fe", "2i", 0.3538, 0.7064, 0.7326], ["Sb", "2i", 0.0194, 0.7627, 0.3276], ["Sb", "2i", 0.2974, 0.3442, 0.7962], ["Sb", "2i", 0.3254, 0.481, 0.0921], ["Sb", "2i", 0.3317, 0.9756, 0.4237], ["Sb", "2i", 0.3415, 0.8722, 0.1268], ["O", "2i", 0.0659, 0.0787, 0.5465], ["O", "2i", 0.104, 0.9039, 0.1449], ["O", "2i", 0.2242, 0.0274, 0.2694], ["O", "2i", 0.262, 0.705, 0.2945], ["O", "2i", 0.2658, 0.7972, 0.5564], ["O", "2i", 0.3585, 0.3473, 0.9634], ["O", "2i", 0.4003, 0.4957, 0.6584], ["O", "2i", 0.4398, 0.6146, 0.9128], ["O", "2i", 0.4911, 0.8226, 0.2574], ["Cl", "2i", 0.0294, 0.6093, 0.6354], ["Cl", "2i", 0.0702, 0.7244, 0.9244], ["Cl", "2i", 0.2747, 0.9841, 0.777], ["Cl", "2i", 0.359, 0.3237, 0.4417]], "relaxed_in": "r²SCAN+U+rVV10 (U = 2.5 eV on Fe)", "starting_structure": "a measured one from the Crystallography Open Database"}, "values": {"filled_shells": {"Fe 3d": {"electrons_per_atom": 6.2, "centre_eV": -3.42, "lower_mark_eV": -5.8, "upper_mark_eV": -0.4}, "Sb 5s": {"electrons_per_atom": 1.6, "centre_eV": -6.99, "lower_mark_eV": -10.3, "upper_mark_eV": -1.5}, "Sb 5p": {"electrons_per_atom": 1.5, "centre_eV": -4.43, "lower_mark_eV": -6.6, "upper_mark_eV": -1.5}, "O 2p": {"electrons_per_atom": 5.1, "centre_eV": -4.26, "lower_mark_eV": -7.6, "upper_mark_eV": -1.9}, "Cl 3p": {"electrons_per_atom": 5.6, "centre_eV": -3.11, "lower_mark_eV": -4.9, "upper_mark_eV": -1.6}}, "shares_within_0.3_eV_of_the_valence_band_top_percent": {"Fe 3d": 88, "O 2p": 4, "Cl 3p": 4, "Sb 5p": 2, "Sb 5s": 1, "the rest": 1}, "shares_within_0.3_eV_of_the_conduction_band_bottom_percent": {"Sb 5p": 72, "O 2p": 7, "Cl 3p": 5, "Fe 3d": 2, "Sb 5s": 1, "the rest": 13}, "shares_of_the_highest_filled_state_percent": {"Fe 3d": 89, "O 2p": 5, "Cl 3p": 3, "Sb 5p": 1, "Sb 5s": 1, "the rest": 1}, "shares_of_the_lowest_empty_state_percent": {"Sb 5p": 73, "O 2p": 6, "Cl 3p": 3, "Fe 3d": 3, "the rest": 15}, "other_spins_edge_below_the_valence_band_top_eV": 0.31, "other_spins_edge_above_the_conduction_band_bottom_eV": 0.08, "top_and_bottom_have_opposite_spins": false}, "ground_state": {"method": "r²SCAN+U+rVV10", "program": "our DFT code", "energy_above_hull_meV_per_atom": 0, "magnetic_order": "ferrimagnetic", "kind_of_order_is_decided_in_this_method": false}, "notes_on_the_results": {"notes": ["The remaining notes are on the crystal's structure and ground state.", "The magnetic order is undecided, since the lowest states are too close to rank with confidence.", "The gap depends on the order: in r²SCAN+U+rVV10 and on the same k-points, another state, with opposed spins and no net moment, has a gap that is 0.09 eV wider.", "The electrons with a U may settle in several states, and this is the lowest that a search found in this cell."]}, "run_times": {"this_property": ["Our DFT code, r²SCAN+U+rVV10 single point with density of states (43 atoms, 3×3×3 k-mesh, 7×7×7 k-mesh for the density of states, spin-polarised): 12 min on 16 vCPUs (AMD EPYC)."]}}